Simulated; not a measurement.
{"formula": "BaSr4Au2O8", "space_group": "I4/mmm", "property": "point defect", "of": {"defect": "interstitial H"}, "method": {"name": "HSE06 supercell at one k-point, with the atoms held where r²SCAN left them after a search in PBEsol, and corrected for its size", "program": "VASP 6.6.1, with our DFT code for the band gap and the permittivities, and pydefect 0.10.1 for the correction"}, "notes": ["Charges from +1 to −1 were calculated, in a supercell of 60 atoms whose images lie 10.7 Å apart. There, at one mean-value k-point, away from Γ, VASP relaxed eleven defect structures with PBEsol, and then, with r²SCAN, the best at each charge that the defect held. A relaxation stops, often at its first step in the second functional, once it is predicted to gain under 4 meV more in the first or 8 meV in the second, and that gain is counted. One that runs out of steps may have up to 50 meV left. The size correction (after Kumagai and Oba) uses a static permittivity of 12.4 to 13.4 by axis.", "Only its likeliest places were calculated, so a lower one may have been missed. Only the nearest neighbours are listed, so longer bonds may be left out.", "The remaining notes are on the crystal's structure and ground state.", "In our tests on compounds of Rh, Ir, Pd, Pt or Au with oxygen or a halogen, the gap in r²SCAN was typically 30 to 50% narrower than HSE06's, which may itself be too wide."], "caution": "Some of these results are doubtful; see the notes after them.", "structure": {"cell": {"a": 8.434, "c": 6.584}, "sites": [["Ba", "2a", 0, 0, 0], ["Sr", "8h", 0.2784, 0.2784, 0], ["Au", "4d", 0, 0.5, 0.25], ["O", "16n", 0, 0.2603, 0.2432]], "relaxed_in": "r²SCAN", "starting_structure": "a calculated one, made by putting other elements into a structure from the Materials Project or the Crystallography Open Database and relaxing it with the learned potential PET-OMat"}, "values": {"host_band_gap_eV": 3.02, "stable_charges": null, "transition_levels": [{"charges": "+1/-1", "above_valence_band_eV": null, "below_conduction_band_eV": null}]}, "ground_state": {"method": "r²SCAN", "program": "our DFT code", "energy_above_hull_meV_per_atom": 0, "magnetic_order": "none"}, "notes_on_the_results": {"notes": ["VASP then ran HSE06 on five of the defect's structures and on the perfect cell, with the atoms held. Those are the states that were stable in r²SCAN or might become so, and the hybrid hasn't tested any other charge. The valence-band top is the perfect cell's highest level, moved by r²SCAN's step from its k-point to the true top, and the gap of 3.0 eV is HSE06's by our DFT code. These values leave out spin–orbit coupling, which narrows the ground state's gap by 0.04 eV.", "As the Fermi level rises through the gap, the defect's charge seems to go from +1 to −1. (+1/−1) isn't settled: at a charge of 0, the study in r²SCAN, with self-interaction taken out, traps its electron, and the hybrid binds it less than that study does, and by under 0.6 eV if at all, on a structure from that study. Whatever that state's energy, the charges +1 and −1 cross 2.31 eV above the valence-band top and 0.71 eV below the conduction-band bottom, so the donor level is at least that deep. The charge of −1 may not be stable at all, since the state at a charge of 0 may lie lower.", "Counting from the valence-band top, the study from r²SCAN's energies, in the same gap, has (+1/0) at 2.10 eV; (0/−1) unsettled at 2.56 eV. That study's energy at a charge of 0 isn't plain r²SCAN's, whose self-interaction tends to spread a carrier. The trapped electron's energy is taken from its orbital, as calculated in the same structure without that carrier.", "At a charge of +1, it has 1 O at 1.03 Å. At a charge of −1, it has 1 O at 1.02 Å, and one O atom has moved 0.9 Å away from it.", "With self-interaction taken out, the study in r²SCAN traps an electron 0.91 eV from the conduction-band bottom, at a charge of 0. Methods can differ by half an eV or more on such a carrier, even on one structure.", "In r²SCAN the lowest state at a charge of −1 came from the proton's own structure, and lies 0.15 eV below the best from the other starting structures. From +1 to that state the H stays bonded to O, and one Au–O bond lengthens from 2.05 to 2.88 Å.", "These further numbers aren't settled. A state at a charge of 0 isn't counted, since a carrier is bound less than in r²SCAN with its self-interaction taken out. If it is counted, then by HSE06's own states, at +1, 0 and −1, the metastable (+1/0) lies 0.50 eV below the conduction-band bottom.", "HSE06 often makes so wide a gap too narrow, by a few tenths of an eV or, in the widest, by over 2 eV, so levels may lie further from one edge or both than is given, and one just inside the true gap may be missed."], "on_the_method": {"known_error": "This sort of defect wasn't checked systematically, but donors' levels deeper than 0.1 eV were 0.3 eV from measured ones on average, and anion vacancies' 0.5 eV."}}, "run_times": {"this_property": ["Our DFT code, r²SCAN single point (15 atoms, 45 k-points): 9 s on 4 vCPUs (Intel Xeon).", "Our DFT code, HSE06 single point with band energies (15 atoms, 45 k-points, bands at 1 k-point): 44 s on 16 vCPUs (AMD EPYC).", "Our DFT code, r²SCAN single point with band energies (15 atoms, 5×5×5 k-mesh, bands at 4 k-points): 12 s on 4 vCPUs (Intel Xeon).", "Our DFT code, r²SCAN DFPT Γ-point phonons, permittivity and Born charges with their ground state (15 atoms, 4×4×4 k-mesh, further k-points of its own for the field's response): 43 s on 16 vCPUs (AMD EPYC).", "pydefect, finite-size charge corrections, 20 runs: 2 to 4 s each on 4 vCPUs, summing to 53 s.", "Its runs, timed or not, include those on the perfect crystal, and the semilocal search for the defect's structures."]}}